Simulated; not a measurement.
{"formula": "TiSi2O6", "space_group": "C2/c", "property": "point defect", "of": {"defect": "interstitial Si"}, "method": {"name": "HSE06 supercell at one k-point, with the atoms held where r²SCAN left them after a search in PBEsol, and corrected for its size", "program": "VASP 6.6.1, with our DFT code for the band gap and the permittivities, and pydefect 0.10.1 for the correction"}, "notes": ["Charges from +4 to 0 were calculated, in a supercell of 72 atoms whose images lie 9.6 Å apart. There, at one mean-value k-point, away from Γ, VASP relaxed 18 defect structures with PBEsol, and then, with r²SCAN, the best at each charge that the defect held. A relaxation stops, often at its first step in the second functional, once it is predicted to gain under 4 meV more in the first or 8 meV in the second, and that gain is counted. One that runs out of steps may have up to 50 meV left. The size correction (after Kumagai and Oba) uses a static permittivity of 7.9 to 10.0 by axis.", "Each charge's spin was chosen at a k-point that splits degenerate levels, and in PBEsol unless another came close there, so a higher one may be the true one. Only its likeliest places were calculated, so a lower one may have been missed. Only the nearest neighbours are listed, so longer bonds may be left out.", "In such a compound of Ti, HSE06's gap may be too wide as well as too narrow, and the levels' depths err with it.", "The remaining notes are on the crystal's structure and ground state.", "In a wide-gap oxide of Ti, V, Nb, Ta, Mo or W, the gap in r²SCAN is typically 0 to 15% below the measured edge of absorption, by our tests."], "caution": "Some of these results are doubtful; see the notes after them.", "values": {"host_band_gap_eV": 5.21, "stable_charges": null, "transition_levels": [{"charges": "+4/+2", "above_valence_band_eV": null, "below_conduction_band_eV": null}, {"charges": "+2/+1", "above_valence_band_eV": null, "below_conduction_band_eV": null}, {"charges": "+1/0", "above_valence_band_eV": null, "below_conduction_band_eV": null}]}, "structure": {"cell": {"a": 9.615, "b": 8.729, "c": 5.312, "beta": 109.93}, "sites": [["Ti", "4e", 0, 0.1083, 0.25], ["Si", "8f", 0.2017, 0.4164, 0.2499], ["O", "8f", 0.1166, 0.0697, 0.6332], ["O", "8f", 0.1397, 0.2422, 0.2226], ["O", "8f", 0.1419, 0.4931, 0.9574]], "relaxed_in": "r²SCAN", "starting_structure": "a calculated one from the Materials Project"}, "ground_state": {"method": "r²SCAN", "program": "our DFT code", "energy_above_hull_meV_per_atom": 24, "magnetic_order": "none"}, "notes_on_the_results": {"notes": ["VASP then ran HSE06 on five of the defect's structures and on the perfect cell, with the atoms held. Those are the states that were stable in r²SCAN or might become so, and the hybrid hasn't tested any other charge. The valence-band top is the perfect cell's highest level, moved by r²SCAN's step from its k-point to the true top, and the gap of 5.2 eV is HSE06's by our DFT code.", "The study in r²SCAN has these doubts. A separate search, for the crystal's doping limits, found this defect lower, with a formation energy at the valence-band top of −6.77 eV at a charge of +3. So which charges are stable isn't settled, nor is any level or energy that this undercuts. The hybrid ran only on its structures, so a level beside a charge of +4, +3 and +2 isn't settled here either.", "As the Fermi level rises through the gap, the defect's charge seems to go from +4 to +2, then +1, then 0. (+4/+2) isn't settled, and came out 3.03 eV above the valence-band top and 2.19 eV below the conduction-band bottom. It takes more than one electron at once (negative U), and there the charge +3 lies 0.33 eV higher. (+2/+1) isn't settled, and came out 3.19 eV above the valence-band top and 2.03 eV below the conduction-band bottom. (+1/0) isn't settled: at a charge of 0, a further electron may well be held like the one before it, but this method can't show by how much. It isn't known whether the defect can turn negative.", "Counting from the valence-band top, the study from r²SCAN's energies, in the same gap, has (+4/+2) at 2.91 eV; (+2/+1) at 3.48 eV; (+1/0) not settled. Not all of that study's levels are settled.", "At a charge of +2, it has 3 O at 1.86 to 1.89 Å. At a charge of +1, with one unpaired electron and 90% of the atoms' spin on one Ti, it has 3 O at 1.83 to 1.92 Å. At a charge of +4, it has 4 O at 1.61 to 1.76 Å, and one Si atom has moved 1.3 Å away from it.", "At a charge of 0, HSE06 leaves a force of 1.2 eV/Å, net of any in the perfect cell, on an atom of a localised state that misses being stable by 0.40 eV, so that state might gain up to some tenths of an eV by relaxing.", "These further numbers aren't settled. By HSE06's own states, at +4, +3, +2, +1 and 0, (+1/0) lies 0.15 eV inside the conduction band. The energy of so spread an electron depends on the cell. At its one k-point, the perfect crystal's lowest empty level lies 0.00 eV above the conduction-band bottom, and the electron gains up to 0.16 eV by exchange with itself."], "on_the_method": {"known_error": "This sort of defect wasn't checked systematically, but donors' levels deeper than 0.1 eV were 0.3 eV from measured ones on average, and anion vacancies' 0.5 eV."}}, "run_times": {"this_property": ["Our DFT code, r²SCAN single point (18 atoms, 48 k-points): 3 s on 16 vCPUs (AMD EPYC).", "Our DFT code, HSE06 single point with band energies (18 atoms, 30 k-points, bands at 3 k-points): 72 s on 16 vCPUs (Intel Xeon).", "Our DFT code, r²SCAN single point with band energies (18 atoms, 96 k-points, bands at 4 k-points): 2 s on one H100 GPU.", "Our DFT code, r²SCAN DFPT Γ-point phonons, permittivity and Born charges with their ground state (18 atoms, 48 k-points, further k-points of its own for the field's response): 4 s on one H100 GPU.", "pydefect, finite-size charge corrections, 21 runs: 2 to 4 s each on 4 vCPUs, summing to 57 s.", "Its runs, timed or not, include those on the perfect crystal, and the semilocal search for the defect's structures."]}}